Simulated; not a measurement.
{"fragment": "Zn(C2H5)", "formula": "ZnC2H5", "face": "Cu(111)", "about": "Part of a network of reactions for the thermal atomic layer deposition of Cu on itself. The slab was cut from the crystal at rev-vdW-DF2's lattice (a = 3.608 Å), and is 6.2 Å thick, with its lowest 50% of atoms held. In rev-vdW-DF2's tests of this slab with Cl, CO and an adatom, a finer k-mesh than the energies' moved an energy of adsorption by up to 0.02 eV (1.4%), a wider cell (where the site was the same) by 0.03 eV (2.2%), and more held layers by 0.04 eV (3.0%), where the percentages are of those energies' mean size.", "method": "Plane-wave PAW DFT. rev-vdW-DF2 made the structures and vibrations, from starts that learned potentials proposed, and r²SCAN+rVV10, optB88-vdW and RPBE are single points on those structures. optB88-vdW is close kin to rev-vdW-DF2, so their agreement shows little, and RPBE has no dispersion, so it binds large fragments too weakly. A star marks what is adsorbed. Each fragment is alone in its cell on a clean face, where a film that grows is crowded and rough. Energies are electronic, with no zero-point energy unless they say so. The slab is Cu64, with its lowest 32 atoms held, in a cell of 0.90 nm² by 25 Å, with a dipole correction. Its k-mesh is 2×2 shifted for structures and 4×4 shifted for energies, which are extrapolated from a Gaussian smearing of 0.2 eV. Each energy had a search for lower electronic states. rev-vdW-DF2's also tested for a magnet, and the other methods have spin only where it found one. Free molecules and solids were relaxed in rev-vdW-DF2 too, in cells and meshes of their own, and each method has one cutoff for them and the slab. Atoms count as bonded within 1.22 times the sum of their covalent radii plus 0.1 Å, and hollows of different stacking aren't told apart. Wavenumbers are with the slab held still, so by the reduced mass the stretch of a bond to one of its atoms is too low, by up to about half where that atom is much the lighter.", "search": "The learned potential PET-MAD relaxed 112 starts, which were made by docking it at random sites. It then tried 64 changes to the lowest. Another learned potential relaxed 144 more starts. DFT relaxed 5 of the proposed structures.", "known_errors": ["Against 9 binding energies of H, O and small molecules on Ru, Rh and Ir, derived from measurements, the mean absolute error was 0.33 eV (29% of the mean size) in rev-vdW-DF2, 0.49 (43%) in r²SCAN+rVV10, 0.33 (29%) in optB88-vdW and 0.29 (25%) in RPBE. In rev-vdW-DF2, all of them were too strong. RPBE's error is mostly that of NH₃ and two alkanes, which it binds too weakly or not at all. In rev-vdW-DF2, 7 differences between them of over 0.2 eV (0.61 on average) were 25% off, and 100% had the right sign. So rev-vdW-DF2 missed our pass mark (0.2 eV and 25%, with differences under 50% off and 85% right in sign). Trends between faces are barely tested. No measured case had a halogen, a precursor or a large ligand, or was on Mo or a compound.", "In all 26 whole reactions that were checked against tabulated enthalpies (of metal halides, carbonyls and RuO₄), all four methods put the way from the gaseous precursor to the film too far uphill, by a mean 1.6 to 1.9 eV a molecule (47% to 57% of the mean size). Their spread doesn't show this error, and how it's shared among the steps is unknown.", "A random 75 early fragments were searched again, about three times as hard and from another seed. In rev-vdW-DF2 that found a state over 0.1 eV lower (3% of a mean formation energy) in 6 of them, by at most 0.8 eV. The larger ones among them had had about 50 to 65 starts on PET-MAD, where later ones have 112."], "first_starts_that_became_something_else_on_PET-MAD": {"Zn* + C2H5*": 9}, "formation_energy_eV": {"reaction": "Zn(solid) + 2 CH4(g) → Zn(C2H5)* + 1.5 H2(g)", "rev-vdW-DF2": 1.05, "r²SCAN+rVV10": 1.17, "optB88-vdW": 0.98, "RPBE": 1.37, "range": "0.39 eV, 34% of their mean size (0.19 eV without RPBE)", "signs": "agree"}, "in_rev-vdW-DF2": {"bonded": "Zn to 3 Cu", "bonds_to_the_slab_Å": {"Zn1–Cu(s)": [2.51, 2.51, 2.51]}, "own_bonds_Å": {"Zn1–C2": 1.98, "C2–H3": 1.1, "C2–H4": 1.1, "C2–C5": 1.53, "C5–H6": 1.1, "C5–H7": 1.1, "C5–H8": 1.1}, "bader_charge_e": 0.21, "bader_charges_e": {"Zn1": 0.48, "C2": -0.26, "H3": -0.0, "H4": -0.0, "C5": 0.04, "H6": -0.01, "H7": -0.01, "H8": -0.01}, "work_function_eV": {"clean": 5.02, "with_it": 4.78}, "d_band_centre_of_the_bonded_atoms_when_clean_eV": -2.44, "largest_move_of_a_slab_atom_Å": 0.02, "wavenumbers_cm-1": "27 36 53 55 70 129 218 220 491 606 888 920 982 1113 1205 1361 1401 1442 1446 2915 2943 2969 2982 3003", "structure_Å": "Zn1 0.00 0.00 2.03; C2 0.32 -0.22 3.96; H3 0.46 0.80 4.38; H4 -0.59 -0.64 4.40; C5 1.54 -1.10 4.22; H6 1.41 -2.11 3.80; H7 1.73 -1.22 5.30; H8 2.46 -0.68 3.77; Cu(s) -0.03 -1.47 -0.01; Cu(s) -1.30 0.75 0.01; Cu(s) 1.25 0.76 -0.01"}, "run_times": ["a search for a fragment's poses with the learned potential PET-MAD (72 atoms): 576 s on 16 vCPUs (Intel Xeon).", "relaxations with a learned potential, and not DFT (72 atoms): 22 s on one shared H100.", "rev-vdW-DF2 relaxation of a slab, 6 runs (64 to 72 atoms): 33 to 452 s each on 16 vCPUs (AMD EPYC, Intel Xeon).", "rev-vdW-DF2 single point on a slab, with a search for lower electronic states, 3 runs (64 to 72 atoms): 22 to 400 s each on 16 vCPUs (AMD EPYC).", "r²SCAN+rVV10 single point on a slab, with a search for lower electronic states, 2 runs (64 to 72 atoms): 210 to 231 s each on 16 vCPUs (AMD EPYC).", "optB88-vdW single point on a slab, with a search for lower electronic states, 2 runs (64 to 72 atoms): 73 to 84 s each on 16 vCPUs (AMD EPYC, Intel Xeon).", "RPBE single point on a slab, with a search for lower electronic states, 2 runs (64 to 72 atoms): 50 to 51 s each on 16 vCPUs (AMD EPYC).", "rev-vdW-DF2 force constants of an adsorbate by finite differences in the DFT code, 2 runs (72 atoms): 517 to 909 s each on 16 vCPUs (Intel Xeon)."]}